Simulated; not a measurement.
{"formula": "Mg2Cr3O8", "space_group": "P-1", "property": "effective masses", "method": {"name": "r²SCAN+U without spin–orbit coupling or phonons, as the bare bands' conductivity masses, averaged over each edge's carriers at 300 K", "program": "The DFT code and BoltzTraP2 26.3.1"}, "notes": ["A carrier's mass is the harmonic mean over directions.", "The distance to the next band is the least at one k-point, among the states within 0.1 eV of the edge.", "A density-of-states mass is that of one band with both spins which would hold as many carriers.", "The moments are held in their order, which a real crystal may have lost at 300 K. Another order, even of nearly the same energy, can halve or double a heavy mass.", "These masses can depend strongly on the U, and with the same U two codes differed by a quarter in one of our tests. Real carriers in such a crystal may hop as small polarons, which are left out.", "Coordinates of k are in the reciprocal axes of the conventional cell.", "The remaining notes are on the crystal's structure and ground state.", "r²SCAN+U can choose the wrong magnetic order, or give one to a crystal that really has none.", "With a U, an order of the d orbitals can distort a crystal far more than it really does."], "caution": "Some of these results are doubtful; see the notes after them.", "values": {"electron_mass_mₑ": 4.4, "electron_masses_by_direction_mₑ": {"at 8° from [01−1]": 2.0, "at 7° from [011]": 7.8, "at 6° from the normal to the bc plane": 17}, "electron_density_of_states_mass_mₑ": 4.0, "effective_density_of_conduction_states_at_300_K_per_cm3": 2e+20, "conduction_bottom_at": "Γ", "distance_to_the_next_conduction_band_of_its_spin_eV": 0.05, "distance_to_the_conduction_bottom_of_the_other_spin_eV": 1.6, "hole_mass_mₑ": 3.1, "hole_masses_by_direction_mₑ": {"at 14° from c": 1.5, "at 4° from the normal to the ac plane": 4.2, "at 15° from a": 11}, "hole_density_of_states_mass_mₑ": 2.7, "effective_density_of_valence_states_at_300_K_per_cm3": 1.1e+20, "valence_top_at": "zone-boundary point k = (0, 0.5, −0.5)", "distance_to_the_next_valence_band_of_its_spin_eV": 0.08, "distance_to_the_valence_top_of_the_other_spin_eV": 1.2}, "structure": {"cell": {"a": 4.902, "b": 5.647, "c": 5.796, "alpha": 111.83, "beta": 91.23, "gamma": 113.61}, "sites": [["Mg", "2i", 0.1871, 0.4284, 0.6692], ["Cr", "1a", 0, 0, 0], ["Cr", "2i", 0.4986, 0.978, 0.2538], ["O", "2i", 0.076, 0.7985, 0.1584], ["O", "2i", 0.0869, 0.7681, 0.6884], ["O", "2i", 0.4409, 0.2204, 0.0841], ["O", "2i", 0.4586, 0.2205, 0.5828]], "relaxed_in": "r²SCAN+U (U = 1 eV on Cr)", "starting_structure": "a calculated one from the Alexandria database"}, "ground_state": {"method": "r²SCAN+U", "program": "dft", "energy_above_hull_meV_per_atom": 88, "magnetic_order": "ferromagnetic", "kind_of_order_is_decided_in_this_method": false}, "notes_on_the_results": {"notes": ["HSE06 puts the valence top at zone-boundary point k = (0.5, 0, 0), so the holes' masses may differ from these.", "The gap of these bands, 0.50 eV, is well under HSE06's, 2.00, but HSE06 can overstate the gaps of such compounds, so either may be the nearer.", "The real crystal may be a metal, without these band edges.", "The remaining notes are on the crystal's structure and ground state.", "The crystal's relaxation began in space group C2/m with 13 atoms in the primitive cell, and didn't keep that symmetry.", "Another structure of this formula, one from the Materials Project in space group P6_3mc, lies 16 meV per atom below the crystal.", "The magnetic order is undecided, since the lowest states are too close to rank with confidence.", "The gap depends on the order: in r²SCAN+U and on the same k-points, another state, with opposed spins and no net moment, has a gap that is 0.19 eV wider.", "In our tests on oxides of tetravalent or pentavalent Cr, so narrow a gap in r²SCAN with a U was typically a quarter of HSE06's. So it may be several times too narrow, though the only one that we could set against measurement was too wide."], "on_the_method": {"known_error": "We have no test on magnets or on bands as narrow as its electrons' and holes', whose masses depend strongly on the functional and the U, and whose real carriers often hop as small polarons."}}, "run_times": {"this_property": ["r²SCAN+U single point with band energies, 5 runs (13 atoms, 336 k-points, spin-polarised): from 17 s (bands at 299 k-points) to 27 s (bands at 320 k-points) on 16 vCPUs (AMD EPYC), summing to 1.8 min.", "BoltzTraP2, band interpolation and Boltzmann transport (13 atoms, 6 bands, 596 irreducible k-points): 15 s on 4 vCPUs (Intel Xeon).", "Together these used 30 vCPU-minutes."]}}